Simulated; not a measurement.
{"formula": "TiS2", "space_group": "R-3m", "property": "point defect", "of": {"defect": "P on S's site"}, "method": {"name": "r²SCAN+rVV10 supercell at one k-point, searched from several starting structures in PBEsol, corrected for its size, and set against HSE06's band edges", "program": "VASP 6.6.1, with our DFT code for the band edges and the permittivity, and pydefect 0.10.1 for the correction", "known_error": "Twenty-four acceptors' levels were 0.26 eV from measured ones on average, and mostly too deep; formation energies were 0.5 eV off for Schottky and Frenkel pairs, nearly all in halides, and a like calculation of neutral oxygen vacancies was 0.8 eV off."}, "notes": ["Charges from +3 to −1 were calculated, in a supercell of 48 atoms whose images lie 10.1 Å apart. There, at one mean-value k-point, away from Γ, VASP relaxed 16 defect structures with PBEsol, and then, with r²SCAN+rVV10, the best at each charge that the defect held. A relaxation stops, often at its first step in the second functional, once it is predicted to gain under 4 meV more in the first or 8 meV in the second, and that gain is counted. One that runs out of steps may have up to 50 meV left. The size correction (after Kumagai and Oba) uses a static permittivity of 6 to 130 by axis.", "Only the nearest neighbours are listed, so longer bonds may be left out."], "caution": "Some of these results are doubtful; see the notes after them.", "structure": {"cell": {"a": 3.41, "c": 18.91}, "sites": [["Ti", "3a", 0, 0, 0], ["S", "6c", 0, 0, 0.4076]], "relaxed_in": "r²SCAN+rVV10", "starting_structure": "a calculated one from the Materials Project"}, "values": {"host_band_gap_eV": 0.66, "stable_charges": [3, -1], "further_charges_may_be_stable": true, "transition_levels": [{"charges": "+3/-1", "above_valence_band_eV": 0.12, "below_conduction_band_eV": 0.54}], "formation_energy_with_fermi_level_at_valence_band_top_eV": {"+3": 2.2, "+1": 2.45, "-1": 2.67}, "formation_energy_with_fermi_level_in_mid_gap_eV": 2.34, "growth_for_these_energies": {"favours_the_defect": "most", "chemical_potentials_from_elements_at_0_K_eV": {"P": -0.46, "S": -0.2}, "in_equilibrium_with": ["solid Ti₁₃S₂₄ from the Materials Project", "solid TiP₂S₆ from the Materials Project"]}}, "ground_state": {"method": "r²SCAN+rVV10", "program": "our DFT code", "energy_above_hull_meV_per_atom": 27, "magnetic_order": "none"}, "notes_on_the_results": {"notes": ["Aligned by the mean electrostatic potential, HSE06's valence-band top lies 0.19 eV below r²SCAN+rVV10's, and its conduction-band bottom 0.31 eV above r²SCAN+rVV10's, whose gap is 0.16 eV with the supercell's settings. Unless it is said below, a deep level stays put while those edges move, so its depth changes by that edge's shift.", "The level (+3/−1) is where those two charges cross, but the charge +2 may be stable between them, since its electron might trap itself in so polar a crystal, and no distortion that would trap it was calculated. Whatever that state's energy, the charges +3 and +1 cross 0.13 eV above the valence-band top and 0.53 eV below the conduction-band bottom. The charge of +3 may not be stable at all, since the state at a charge of 0 may lie lower. The charge of −1 may not be stable at all, since the state at a charge of +2 may lie lower.", "At a charge of −1, it has 3 Ti at 2.41 Å, where S had 3 Ti at 2.42 Å. At a charge of +3, it has 2 S at 2.10 to 2.19 Å and 2 Ti at 2.36 to 2.54 Å, where S had 3 Ti at 2.42 Å (of which 1 Ti is now 3.54 Å away), and lies 1.3 Å off the site, and one Ti atom has moved 0.8 Å away from the defect's site.", "At a charge of +1 it or the atoms near it can rearrange, but the best such structure that was found misses being stable by 0.02 eV where it comes nearest: it has 1 S at 2.14 Å and 2 Ti at 2.48 to 2.56 Å, where S had 3 Ti at 2.42 Å (of which 1 Ti is now 3.28 Å away), and lies 0.7 Å off the site.", "Not every starting structure settled in the search for a distortion that traps a hole at a charge of −1, so a lower state at a charge of 0 may have been missed.", "These further numbers aren't settled. By r²SCAN+rVV10's own states, at +3, +1, 0 and −1, (0/−1) lies 0.08 eV inside the valence band, and (+3/−1) lies 0.12 eV above the valence-band top. With a calculated band mass of 0.65 free-electron masses, a hydrogen-like model would bind the electron at a charge of +2 by roughly 0.035 eV.", "The remaining notes are on the crystal's structure and ground state.", "The crystal's relaxation moved far from the starting structure.", "The crystal lies 27 meV per atom above another structure of this formula, one from the Materials Project in space group P-3m1.", "In r²SCAN+rVV10, a gap as narrow as this crystal's is often half the real one, or less."]}, "run_times": {"this_property": ["Our DFT code, r²SCAN single point, 2 runs (3 atoms): 5 s (196 k-points) and 6 s (722 k-points) on 4 vCPUs (AMD EPYC).", "Our DFT code, r²SCAN single point with band energies, 3 runs (3 atoms, 432 k-points): from 5 s (bands at 8 k-points) to 7 s (bands at 214 k-points) on 4 vCPUs (AMD EPYC), summing to 17 s.", "Our DFT code, HSE06 single point with band energies (3 atoms, 256 k-points, bands at 1 k-point): 15 s on 16 vCPUs (AMD EPYC).", "Our DFT code, HSE06 single point (3 atoms, 256 k-points): 9 s on 16 vCPUs (AMD EPYC).", "Our DFT code, r²SCAN DFPT Γ-point phonons, permittivity and Born charges with their ground state (3 atoms, 722 k-points, 3,136-point k-mesh for the density and further k-points of its own for the field's response): 26 s on 16 vCPUs (AMD EPYC).", "pydefect, finite-size charge corrections, 16 runs: 2 to 4 s each on 4 vCPUs, summing to 47 s.", "Its runs, timed or not, include those on the perfect crystal, and any on an element, but not those behind its hull of competing phases."]}}